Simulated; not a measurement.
{"formula": "SrZn3", "space_group": "Pnma", "property": "optical response and colour of a metal", "method": {"name": "r²SCAN", "program": "dft", "known_error": "In our tests on 21 metals, its reflectance near 633 nm missed the measured one by 4 percentage points in the median, but by 19 to 28 in copper, TiN and AuAl₂, and in an earlier test by 38 in VN."}, "notes": ["The spectrum is that of independent particles, without local fields or spin–orbit coupling. The free electrons' damping isn't calculated, but taken as 0.1 eV. The transitions between bands are smeared by 0.1 eV, and their lifetimes, which would smooth peaks and dips, are left out.", "A reflectance is a flat surface's at normal incidence, and the colour is that of its mirror reflection in daylight. They and ε are means over polarisations. The film is free-standing and has that mean ε, and the sunlight is AM1.5G. The sphere is far smaller than the wavelength, and a value for a range is a mean over photon energy.", "The lowest plasmon is taken as the first energy at which ε₁ rises through zero with an ε₂ under 2, or under 5 if that zero is sharp. The strongest peak of energy loss can lie far higher. Over 8 eV ε₁ often grazes zero, so the plasmon can be many eV wide, and another zero could have counted. Its energy hasn't been tested against measurement."], "values": {"unscreened_plasma_energy_of_free_electrons_eV": 3.66, "least_unscreened_plasma_energy_over_polarisations_eV": 3.35, "polarisation_of_plasmon_and_onset": "along b", "lowest_plasmon_eV": 10.68, "interband_onset_eV": null, "reflectance_percent": {"450 nm": 61, "550 nm": 66, "633 nm": 69, "650 nm": 70}, "permittivity_at_633_nm": {"ε1": -12, "ε2": 14}, "interband_ε2": {"0.5 eV": 97, "0.75 eV": 63, "1 eV": 49, "1.25 eV": 38, "1.5 eV": 22, "2 eV": 13, "3 eV": 7.2, "5 eV": 3.8}, "plasmonic_quality_−ε1/ε2_at_633_nm": 0.87, "colour_CIELAB": {"L*": 85, "a*": -1, "b*": 5, "C*": 5}, "sunlight_absorbed_by_an_opaque_piece_percent": 30, "daylight_through_a_10_nm_film_percent": 31, "width_of_hyperbolic_range_eV": 0.0, "absorption_of_a_small_sphere_in_water_um2_per_um3": {"400 to 700 nm": 24, "700 to 1350 nm": 3.9}, "mean_interband_ε2_from_800_to_2500_nm": 50}, "structure": {"cell": {"a": 7.239, "b": 4.468, "c": 10.813}, "sites": [["Sr", "4c", 0.169, 0.25, 0.127], ["Zn", "4c", 0.1656, 0.25, 0.8159], ["Zn", "4c", 0.2046, 0.25, 0.4212], ["Zn", "4c", 0.494, 0.25, 0.8929]], "relaxed_in": "r²SCAN", "starting_structure": "a calculated one from the Alexandria database"}, "ground_state": {"method": "r²SCAN", "program": "dft", "energy_above_hull_meV_per_atom": 29, "magnetic_order": "none"}, "notes_on_the_results": {"notes": ["The free electrons' plasma energy is 3.66 eV (3.7 along a, 3.9 along b and 3.3 along c). The plasmon is given for light polarised along b, where the crystal conducts best. With the transitions between bands, the lowest plasmon lies at 10.68 eV, where that polarisation's ε₁ rises through zero and ε₂, with the free electrons' part, is 0.51.", "For light polarised along b, the ε₂ of the transitions between bands is already over 1 at 0.3 eV, the lowest energy that is looked at, so no onset is given. A clear window, in which it stays under 1 just above the plasmon, is looked for only where the plasmon lies under 5 eV.", "At 633 nm, depending on the polarisation, it reflects 73% along a, 65% along b and 69% along c, a contrast of 8 points.", "The absorption of a small sphere of it in water has no strong, clear peak between 0.5 and 5 eV, but rises to 133 μm² per μm³ by 5 eV. The sphere's plasmon needs ε₁ near −3.5 and a small ε₂.", "The remaining notes are on the crystal's structure and ground state.", "Another structure of this formula, one built by analogy with a form of SrHg₃, in space group Pmmn, lies 15 meV per atom below the crystal."]}, "run_times": {"this_property": ["r²SCAN single point with independent-particle optics (16 atoms, 168 k-points, 84-point k-mesh for the optics, 213 bands, k·p interpolation between the k-points): 4.6 min on 4 vCPUs (Intel Xeon)."]}}